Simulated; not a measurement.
{"material": "amorphous SiO₂/largely crystalline HfO₂ with an oxide layer of Ta, at 10.9×10¹⁴ cations/cm²", "family": "thinner and thicker dipole layers between amorphous silica and largely crystalline hafnia", "design": {"dopant": "Ta", "codopant": null, "share": 50, "cations": 12}, "added_cations_1e14_per_cm2": {"Ta": 10.88}, "method": "Learned potentials made this structure. NEP89 quenched the two films, and PET-MAD relaxed them, and then, with every mass set to 25 u, melted the middle of the stack at 5000 K, held it at 3200 K for 4.5 ps, cooled it to 1400 K in 9 ps and then to 100 K, and relaxed it. r²SCAN at 500 eV (PAW, Γ point, dipole correction) then relaxed it for up to 12 steps, towards 0.12 eV/Å. Atoms tagged 0 stayed where the potentials put them, and those tagged 2 moved as one body. The undoped stacks' and crystalline oxides' values were calculated beforehand in the DFT code, with the same PAW files. A threshold shift is the vacuum step of a blank, which is the same stack with a layer of HfO₂, less this stack's. The blank's layer has as many cations as this one. What HSE06 adds to the blank is taken from a blank with eight. No cell was tested for whether bonds still join the silica to the hafnia.", "check_against_measurements": "At this dose the method failed its check. With La, Al and Y, mean shifts from the blank were 0.37 V off, where predicting no shift gives 0.29, though the three came out in the measured order. From the stack with no layer, which wasn't the check's zero, they were 0.20 V off. The measured values were interpolated or scaled from other doses, and the other elements and quantities are unchecked at this one. Measured with Ta alone, in other stacks: about +0.1 V from a cap of unknown dose (Sato et al., VLSI Symposium 2008).", "limits": "There is no silicon channel, gate metal or fixed charge, and the layer was put at the interface by hand. The potentials have no explicit long-range electrostatics. PET-MAD's energies favour large dipoles more than r²SCAN's do, so it probably exaggerates differences between layers. The slab's free faces can set its gap. The melt's height is fixed by an assumed volume for each oxide, which the added thickness mostly repeats.", "note": "This is one small glass. Its step scatters from glass to glass by 0.6 to 1.2 V, depending on the layer, so only the mean of many is a prediction. A state's shares are as the DFT code divides it among the atoms, and another division would give other shares.", "zero_of_the_shifts": "The blank only adds HfO₂ to HfO₂, which should shift nothing, yet its vacuum step lies 0.41 ± 0.05 V from that of the stack with no layer, for an unknown cause. So the zero of these shifts is unsure by about that much, and those from the blank were mostly more negative than the measured ones. This layer's mean shift is negative from the blank and positive from the stack with no layer, so the calculation doesn't show which way it moves a threshold.", "threshold_shift_of_all_cells_V": {"mean": -0.365, "standard_error": 0.061, "cells": 128, "mean_from_the_stack_with_no_layer": 0.045}, "r2SCAN": {"vacuum_step_hafnia_less_silica_eV": -1.033, "slab_gap_eV": 3.48, "highest_filled_state_shares": {"O": 0.95, "Si": 0.0, "Hf": 0.04, "Ta": 0.01}, "lowest_empty_state_shares": {"O": 0.35, "Si": 0.01, "Hf": 0.01, "Ta": 0.64}, "threshold_shift_V": -0.405, "largest_force_left_eV_per_angstrom": 0.11, "dopants": {"Ta": {"effective_coordination_number": 5.13, "oxygen_bond_angstrom": 1.936, "share_of_its_oxygens_on_Si": 0.23, "share_of_its_oxygens_on_Hf": 0.4}}, "Si_O_Si_bridges": 43, "oxygens_on_one_Si": 10, "O_O_bonds": 0}, "structure_from_the_learned_potentials": {"cell_angstrom": [10.5, 10.5, 32.0], "elements": "O Si Si O O Si Si O O Si O O O O O O Si Si O O O O O Si O O O O O Si O O Si Si Si O O O O O Si O Si O O Si O Si O O O O O O Si Si Si O Si O Si O O O O O Si Si Si O O O O O Hf O O O O O Hf O Hf O Hf O O O O Hf O O O O O Hf O Hf Hf O Hf O O Hf Hf O O O O Hf O O Hf O O Hf Hf O Hf Hf O Hf Hf O O O Hf O O O O Hf O Hf O O Hf Hf O O O O O O O O Ta O O O Ta Ta O O Ta O O O O Ta O O Ta O Ta Ta O O Ta O O Ta O O O O O O O O O Ta O Ta O O", "tags": "100010010110110111110011000011111010011100101100100110011100101100100111222212212121221211222221122221211212112212211212111111212112211222111111111111111111111111111111111111111111111111", "positions_angstrom": [[9.322, 3.634, 10.369], [0.858, 0.258, 6.84], [0.683, 7.931, 6.492], [0.767, 7.976, 8.122], [4.744, 1.924, 12.112], [5.648, 7.048, 6.746], [1.409, 3.101, 6.905], [9.543, 6.036, 14.24], [6.904, 7.275, 5.694], [3.346, 1.396, 11.46], [0.494, 9.044, 12.425], [8.52, 2.298, 8.367], [3.601, 1.467, 9.808], [6.148, 10.297, 12.13], [2.857, 6.079, 8.212], [1.453, 6.589, 21.121], [10.369, 6.209, 15.594], [6.289, 1.403, 12.054], [0.858, 5.488, 9.982], [2.757, 0.081, 12.157], [10.346, 3.455, 6.646], [1.143, 9.414, 5.958], [8.353, 9.009, 15.791], [9.638, 9.557, 11.642], [4.306, 6.373, 6.09], [8.108, 4.556, 7.146], [7.948, 8.412, 7.779], [8.141, 2.042, 5.894], [8.219, 8.743, 11.766], [7.984, 2.866, 9.784], [9.343, 5.854, 11.719], [2.022, 8.842, 10.324], [4.145, 7.092, 12.037], [8.178, 8.204, 6.158], [6.64, 8.98, 11.355], [1.36, 10.481, 8.362], [1.685, 6.778, 5.964], [2.085, 2.468, 11.317], [6.496, 9.33, 9.789], [3.055, 8.119, 12.683], [8.206, 0.493, 6.448], [6.148, 6.028, 7.894], [8.758, 5.27, 13.107], [6.993, 0.261, 7.542], [9.126, 3.676, 13.165], [2.054, 9.135, 11.928], [1.627, 2.932, 8.492], [8.802, 3.104, 6.971], [10.038, 9.543, 10.06], [5.395, 8.51, 7.476], [6.852, 3.969, 9.397], [4.004, 5.972, 15.778], [3.358, 6.524, 10.75], [9.749, 0.4, 6.962], [2.838, 5.842, 6.618], [2.591, 2.774, 9.758], [9.74, 5.23, 10.28], [4.503, 5.962, 13.139], [6.639, 9.308, 8.211], [1.596, 1.596, 6.272], [1.13, 8.777, 16.361], [2.412, 4.269, 6.332], [5.594, 7.784, 11.688], [7.218, 1.829, 10.756], [9.667, 7.594, 5.968], [8.064, 9.692, 5.453], [2.515, 5.614, 9.72], [0.899, 9.18, 9.213], [7.376, 5.182, 8.463], [8.657, 5.898, 9.236], [9.39, 0.556, 12.304], [3.296, 4.205, 9.864], [4.645, 6.597, 24.736], [4.315, 8.346, 26.547], [3.166, 10.096, 26.121], [7.124, 4.847, 26.5], [8.694, 4.595, 22.595], [9.568, 8.349, 26.544], [7.167, 10.1, 24.541], [8.561, 0.871, 22.74], [0.503, 1.347, 25.014], [0.206, 3.858, 20.736], [5.76, 4.846, 25.022], [10.483, 8.764, 20.17], [3.17, 3.096, 26.118], [1.872, 4.852, 26.497], [7.006, 2.642, 20.948], [7.172, 6.591, 24.539], [1.993, 5.982, 18.125], [6.883, 10.164, 22.296], [4.643, 3.097, 24.728], [4.641, 10.099, 24.736], [9.894, 6.6, 24.731], [1.87, 1.347, 26.487], [9.567, 4.852, 26.547], [2.497, 9.938, 22.611], [3.269, 8.224, 22.97], [8.423, 6.597, 26.124], [5.758, 1.349, 25.026], [9.565, 1.342, 26.542], [8.421, 3.098, 26.129], [2.73, 8.814, 16.45], [1.917, 3.101, 24.534], [10.026, 5.592, 21.538], [7.625, 1.112, 19.534], [7.173, 3.097, 24.543], [3.268, 1.694, 22.234], [9.893, 3.101, 24.739], [0.668, 1.406, 22.882], [10.211, 10.376, 21.65], [9.887, 10.097, 24.726], [7.126, 8.346, 26.493], [4.926, 2.993, 21.907], [1.917, 10.094, 24.534], [1.922, 6.596, 24.534], [7.962, 2.794, 22.645], [4.822, 8.535, 20.063], [4.312, 1.351, 26.546], [2.915, 6.369, 22.445], [3.169, 6.596, 26.122], [5.953, 4.637, 22.776], [1.637, 3.096, 22.182], [6.714, 6.476, 22.022], [0.889, 4.895, 22.949], [0.631, 8.984, 22.797], [9.558, 1.599, 20.456], [0.508, 4.851, 25.02], [7.679, 10.002, 17.953], [1.874, 8.349, 26.491], [4.976, 1.408, 16.609], [6.16, 0.03, 20.352], [8.421, 10.096, 26.123], [7.123, 1.351, 26.502], [8.608, 7.952, 19.981], [6.201, 8.365, 22.92], [4.314, 4.842, 26.541], [0.507, 8.35, 25.016], [5.755, 8.348, 25.022], [9.366, 5.945, 16.81], [5.947, 1.452, 22.931], [8.719, 7.19, 21.871], [4.536, 2.413, 20.063], [4.622, 6.721, 21.303], [8.386, 9.797, 20.905], [4.016, 10.011, 21.183], [7.729, 7.364, 18.14], [4.134, 10.154, 16.667], [1.13, 2.405, 17.429], [6.641, 7.896, 20.478], [1.09, 5.154, 15.696], [0.089, 2.586, 19.149], [9.07, 0.077, 16.644], [7.65, 5.575, 20.162], [6.759, 4.718, 17.535], [5.667, 5.598, 14.598], [0.565, 7.671, 15.353], [1.615, 0.076, 20.836], [7.165, 5.419, 13.391], [2.819, 3.37, 15.459], [5.578, 3.126, 17.089], [1.882, 2.42, 20.021], [4.003, 3.915, 17.737], [1.685, 1.96, 15.684], [5.218, 8.802, 18.02], [1.242, 7.438, 19.291], [6.793, 8.445, 16.788], [5.745, 3.86, 15.285], [6.486, 6.905, 15.659], [3.256, 1.031, 20.109], [9.504, 1.156, 18.15], [9.951, 6.354, 19.511], [9.051, 1.88, 13.614], [3.335, 4.302, 22.142], [6.846, 2.248, 18.17], [8.555, 1.367, 15.42], [0.408, 10.263, 16.085], [2.91, 8.154, 19.503], [5.564, 9.466, 15.651], [3.43, 0.263, 18.426], [2.883, 0.581, 15.446], [0.49, 8.402, 17.786], [8.262, 5.394, 18.338], [9.382, 3.828, 18.5], [2.749, 5.007, 16.676], [0.377, 1.98, 14.329], [7.141, 1.894, 13.322]]}, "structure_after_r2SCAN": {"cell_angstrom": [10.5, 10.5, 32.0], "elements": "O Si Si O O Si Si O O Si O O O O O O Si Si O O O O O Si O O O O O Si O O Si Si Si O O O O O Si O Si O O Si O Si O O O O O O Si Si Si O Si O Si O O O O O Si Si Si O O O O O Hf O O O O O Hf O Hf O Hf O O O O Hf O O O O O Hf O Hf Hf O Hf O O Hf Hf O O O O Hf O O Hf O O Hf Hf O Hf Hf O Hf Hf O O O Hf O O O O Hf O Hf O O Hf Hf O O O O O O O O Ta O O O Ta Ta O O Ta O O O O Ta O O Ta O Ta Ta O O Ta O O Ta O O O O O O O O O Ta O Ta O O", "tags": "100010010110110111110011000011111010011100101100100110011100101100100111222212212121221211222221122221211212112212211212111111212112211222111111111111111111111111111111111111111111111111", "positions_angstrom": [[9.306, 3.611, 10.401], [0.858, 0.258, 6.84], [0.683, 7.931, 6.492], [0.767, 7.976, 8.122], [4.789, 1.898, 12.11], [5.648, 7.048, 6.746], [1.409, 3.101, 6.905], [9.67, 6.098, 14.264], [6.904, 7.275, 5.694], [3.399, 1.379, 11.435], [0.533, 9.034, 12.41], [8.52, 2.298, 8.367], [3.647, 1.463, 9.782], [6.214, 10.292, 12.164], [2.857, 6.079, 8.212], [1.815, 6.482, 21.137], [10.576, 6.184, 15.584], [6.345, 1.397, 12.062], [0.882, 5.445, 9.974], [2.812, 0.05, 12.108], [10.346, 3.455, 6.646], [1.143, 9.414, 5.958], [8.652, 8.931, 15.805], [9.672, 9.558, 11.646], [4.306, 6.373, 6.09], [8.108, 4.556, 7.146], [7.948, 8.412, 7.779], [8.141, 2.042, 5.894], [8.258, 8.733, 11.76], [7.976, 2.857, 9.784], [9.435, 5.828, 11.739], [2.033, 8.81, 10.303], [4.199, 7.065, 12.04], [8.178, 8.204, 6.158], [6.678, 8.984, 11.359], [1.36, 10.481, 8.362], [1.685, 6.778, 5.964], [2.131, 2.447, 11.298], [6.523, 9.345, 9.791], [3.088, 8.086, 12.664], [8.206, 0.493, 6.448], [6.148, 6.028, 7.894], [8.892, 5.278, 13.159], [6.993, 0.261, 7.542], [9.295, 3.694, 13.285], [2.093, 9.106, 11.907], [1.627, 2.932, 8.492], [8.802, 3.104, 6.971], [10.05, 9.548, 10.058], [5.395, 8.51, 7.476], [6.852, 3.969, 9.397], [4.146, 5.902, 15.787], [3.401, 6.48, 10.761], [9.749, 0.4, 6.962], [2.838, 5.842, 6.618], [2.622, 2.757, 9.739], [9.763, 5.198, 10.291], [4.612, 5.96, 13.146], [6.639, 9.308, 8.211], [1.596, 1.596, 6.272], [1.385, 8.734, 16.4], [2.412, 4.269, 6.332], [5.622, 7.792, 11.662], [7.206, 1.791, 10.711], [9.667, 7.594, 5.968], [8.064, 9.692, 5.453], [2.541, 5.594, 9.722], [0.899, 9.18, 9.213], [7.376, 5.182, 8.463], [8.668, 5.869, 9.255], [9.441, 0.557, 12.291], [3.329, 4.186, 9.833], [5.036, 6.46, 24.768], [4.706, 8.209, 26.579], [3.557, 9.959, 26.154], [7.514, 4.71, 26.533], [9.19, 4.352, 22.583], [9.959, 8.212, 26.577], [7.557, 9.963, 24.574], [8.914, 0.716, 22.746], [0.893, 1.21, 25.047], [0.657, 3.815, 20.71], [6.15, 4.709, 25.055], [10.818, 8.606, 20.222], [3.56, 2.959, 26.151], [2.262, 4.715, 26.53], [7.369, 2.555, 20.968], [7.563, 6.454, 24.572], [2.137, 5.8, 18.099], [7.22, 10.018, 22.265], [5.033, 2.96, 24.76], [5.032, 9.962, 24.769], [10.284, 6.463, 24.764], [2.261, 1.21, 26.52], [9.958, 4.715, 26.58], [2.858, 9.764, 22.639], [3.619, 8.05, 22.99], [8.813, 6.46, 26.157], [6.148, 1.212, 25.058], [9.956, 1.205, 26.575], [8.812, 2.961, 26.162], [2.993, 8.777, 16.436], [2.308, 2.964, 24.567], [10.421, 5.498, 21.594], [7.932, 1.084, 19.543], [7.563, 2.96, 24.575], [3.647, 1.551, 22.235], [10.284, 2.964, 24.771], [1.034, 1.291, 22.891], [10.574, 10.247, 21.652], [10.278, 9.96, 24.758], [7.517, 8.209, 26.525], [5.312, 2.868, 21.923], [2.308, 9.957, 24.566], [2.312, 6.459, 24.567], [8.329, 2.633, 22.683], [5.111, 8.396, 20.028], [4.702, 1.214, 26.579], [3.236, 6.199, 22.491], [3.56, 6.459, 26.155], [6.362, 4.494, 22.797], [2.011, 2.96, 22.198], [6.97, 6.377, 22.009], [1.32, 4.792, 22.973], [0.98, 8.859, 22.834], [9.935, 1.505, 20.469], [0.899, 4.714, 25.052], [7.926, 9.977, 17.92], [2.265, 8.212, 26.524], [5.208, 1.363, 16.555], [6.481, 0.026, 20.37], [8.811, 9.959, 26.156], [7.514, 1.214, 26.534], [8.912, 7.844, 20.03], [6.537, 8.241, 22.969], [4.704, 4.705, 26.574], [0.897, 8.213, 25.049], [6.146, 8.211, 25.055], [9.633, 5.845, 16.838], [6.319, 1.316, 22.947], [9.021, 7.022, 21.884], [4.847, 2.349, 20.078], [4.962, 6.574, 21.308], [8.736, 9.722, 20.863], [4.363, 9.826, 21.19], [8.024, 7.31, 18.167], [4.418, 10.092, 16.661], [1.413, 2.399, 17.421], [6.956, 7.93, 20.548], [1.286, 5.11, 15.592], [0.408, 2.527, 19.176], [9.285, 0.052, 16.638], [7.807, 5.548, 20.149], [7.02, 4.629, 17.554], [5.797, 5.569, 14.606], [0.787, 7.644, 15.394], [1.987, -0.096, 20.876], [7.296, 5.42, 13.393], [2.97, 3.272, 15.374], [5.818, 3.067, 17.087], [2.198, 2.222, 20.032], [4.218, 3.814, 17.692], [1.867, 1.842, 15.663], [5.529, 8.7, 18.003], [1.538, 7.287, 19.296], [7.089, 8.361, 16.79], [5.958, 3.834, 15.283], [6.665, 6.824, 15.696], [3.623, 0.915, 20.156], [9.789, 1.12, 18.129], [10.22, 6.222, 19.563], [9.162, 1.872, 13.64], [3.714, 4.157, 22.169], [7.068, 2.158, 18.17], [8.653, 1.312, 15.41], [0.662, 10.224, 16.142], [3.246, 7.927, 19.43], [5.864, 9.416, 15.661], [3.814, 0.134, 18.469], [3.126, 0.522, 15.448], [0.803, 8.328, 17.839], [8.517, 5.311, 18.371], [9.585, 3.724, 18.618], [2.902, 4.864, 16.623], [0.51, 1.86, 14.339], [7.253, 1.944, 13.27]]}, "run_times": ["melt and quench of 2 cells with the learned potential PET-MAD, 64 runs (186 atoms): 2,757 to 5,511 s each on 4 vCPUs (AMD EPYC, Intel Xeon).", "r²SCAN relaxation, 128 runs (186 atoms): 140 to 1,916 s each on 16 vCPUs (AMD EPYC, Intel Xeon).", "HSE06 single point, 4 runs (186 atoms): 699 to 1,373 s each on 16 vCPUs (AMD EPYC, Intel Xeon)."]}